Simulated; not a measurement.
{"formula": "HgTiO3", "space_group": "R-3c", "property": "Bader charges", "method": {"name": "r²SCAN, with Bader's analysis of the density", "program": "our DFT code", "known_error": "In our tests on over 100 crystals, our DFT code's and VASP's mean charges of an element differed by 0.01 e in the median, and by about 0.3 e at most, in perchlorates, where our DFT code's match a calculation with all the electrons."}, "notes": ["A Bader charge is not an oxidation state: in a salt it's usually smaller, and in an alloy it also counts how the atoms share the space.", "Our own script averages the atoms' charges, and gives any maximum of the density on a bond between two like atoms of a non-metal or metalloid to those atoms.", "The values leave out spin–orbit coupling.", "The remaining notes are on the crystal's structure and ground state.", "The measured crystal that matches it was made under high pressure, and may be only metastable at normal pressure.", "A real form can lie above another if it is made at high pressure or temperature. DFT can also misrank two forms, as r²SCAN puts rutile above anatase, and hcp Co above bcc.", "The gap in r²SCAN is typically 20 to 30% too narrow, by our tests."], "structure": {"cell": {"a": 5.385, "c": 13.64}, "sites": [["Hg", "6a", 0, 0, 0.25], ["Ti", "6b", 0, 0, 0], ["O", "18e", 0.4166, 0, 0.25]], "relaxed_in": "r²SCAN", "starting_structure": "a measured one from the Crystallography Open Database"}, "values": {"mean_charges_e": {"Hg": 1.12, "Ti": 2.37, "O": -1.16}, "mean_basin_volumes_Å3": {"Hg": 16.4, "Ti": 6.8, "O": 11.3}}, "ground_state": {"method": "r²SCAN", "program": "our DFT code", "energy_above_hull_meV_per_atom": 73, "magnetic_order": "none"}, "notes_on_the_results": {"notes": ["The remaining notes are on the crystal's structure and ground state.", "Another structure of this formula, one built by analogy with a form of CdTiO₃, in space group R-3, lies 19 meV per atom below the crystal."]}, "run_times": {"this_property": ["Our DFT code, r²SCAN single point with Bader charges (10 atoms, 7×7×7 k-mesh): 12 s on 4 vCPUs (AMD EPYC)."]}}